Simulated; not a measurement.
{"formula": "Sn2TeSe6", "space_group": "C2/m", "property": "surface energy and band edges", "of": {"face": "(4 0 -1)", "terminations": ["Se, with Sn at 1.00 Å beneath it as cut", "Se, with Te at 1.04 Å beneath it as cut"]}, "method": {"name": "r²SCAN+rVV10 on a slab, with HSE06 for the band edges that are marked so", "program": "dft", "known_error": "In our tests on ten faces, ionisation energies were on average 0.4 eV off in HSE06 and 0.8 in r²SCAN, and up to 1.1 and 1.7 too low (MgO), and seven faces' affinities 0.3 and 0.4 eV off on average, and up to 0.9 and 1.2; the surface energy is untested."}, "notes": ["Layers, chains or molecules can stay where the learned potential left them, with forces under the limit, so the outer atoms' moves are unsure.", "The cut isn't flat, but goes round some atoms.", "The cut breaks 1.6 Sn–Se (2.72 Å) and 1.6 Te–Se (2.80 Å) bonds per nm², for the two new faces together.", "The slab's two sides differ, so its energy and stress are their means, and any pair of numbers is in the order of the terminations.", "The slab is bare and stoichiometric. A learned potential (PET-OMat) chose its cut and starting positions, from which r²SCAN+rVV10 relaxed it, with its middle held. A reconstruction may have been missed.", "The values leave out spin–orbit coupling."], "caution": "The crystal's structure or ground state is in some doubt; see the notes after the results.", "structure": {"cell": {"a": 16.674, "b": 3.864, "c": 7.734, "beta": 103.06}, "sites": [["Sn", "4i", 0.3327, 0, 0.6649], ["Te", "2a", 0, 0, 0], ["Se", "4i", 0.1725, 0, 0.0898], ["Se", "4i", 0.166, 0, 0.5824], ["Se", "4i", 0.5002, 0, 0.7376]], "relaxed_in": "r²SCAN+rVV10", "starting_structure": "a calculated one from the Alexandria database", "slab": {"atoms": 45, "thickness_A": 19.8, "surface_cell": {"a": 3.86, "b": 15.94, "gamma": 83.0}}}, "values": {"mean_surface_energy_J_per_m2": 0.28, "ionisation_energy_eV": [5.59, 5.52], "electron_affinity_eV": [5.29, 5.22], "ionisation_energy_hse06_eV": [5.72, 5.66], "electron_affinity_hse06_eV": [5.13, 5.07], "mean_tensile_surface_stress_averaged_over_directions_N_per_m": 0.3, "outer_atoms_move_out_from_slab_middle_A": [{"Se": -0.12}, {"Se": -0.05}]}, "ground_state": {"method": "r²SCAN+rVV10", "program": "dft", "energy_above_hull_meV_per_atom": 8, "magnetic_order": "none"}, "notes_on_the_results": {"notes": ["The remaining notes are on the crystal's structure and ground state.", "In r²SCAN+rVV10, a gap as narrow as this crystal's is often half the real one, or less."]}, "run_times": {"this_property": ["The learned potential PET-OMat, first guess at the structure, which DFT may not use (9 atoms): 8 s on 4 vCPUs (Intel Xeon).", "The learned potential PET-OMat, screening and relaxations of candidate slabs, 3 runs (at most 128 atoms): from 90 s (1 face) to 3.8 min (16 faces) on 16 vCPUs (AMD EPYC), summing to 7.3 min.", "r²SCAN+rVV10 relaxation in a fixed cell, 6 runs (cell with vacuum): from 11 s (18 atoms, 18 k-points, 5 steps) to 2.4 min (45 atoms, 12 k-points, 7 steps) on 16 vCPUs (AMD EPYC), summing to 6.5 min.", "r²SCAN+rVV10 single point, 9 runs (cell with vacuum): from 9 s (18 atoms, 24 k-points) to 72 s (45 atoms, 16 k-points) on 16 vCPUs (AMD EPYC), summing to 6.3 min.", "r²SCAN+rVV10 single point, 5 runs: from 23 s (18 atoms, 10 k-points, cell with vacuum) to 40 s (27 atoms, 5 k-points, cell with vacuum) on 4 vCPUs (AMD EPYC), summing to 2.4 min.", "r²SCAN+rVV10 single point with band energies, 3 runs (cell with vacuum): from 34 s (27 atoms, 24 k-points, bands at 24 k-points) to 3.0 min (45 atoms, 16 k-points, bands at 24 k-points) on 16 vCPUs (AMD EPYC), summing to 5.3 min.", "r²SCAN+rVV10 single point with band energies, 2 runs (9 atoms, bands at 1 k-point): 12 s (80 k-points) and 13 s (96 k-points) on 4 vCPUs (AMD EPYC).", "HSE06 single point with band energies (9 atoms, 80 k-points, bands at 6 k-points): 44 s on 16 vCPUs (AMD EPYC).", "HSE06 single point, 3 runs (cell with vacuum): from 50 s (18 atoms, 10 k-points) to 3.2 min (27 atoms, 10 k-points) on 16 vCPUs (AMD EPYC), summing to 5.5 min.", "Together these used 8.7 vCPU-hours.", "These runs were for 3 cuts of its faces together."]}}